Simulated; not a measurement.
{"material": "amorphous SiO₂/largely crystalline HfO₂ with an oxide layer of 75% P and 25% Sr", "family": "dipole layers between amorphous silica and largely crystalline hafnia", "design": {"dopant": "Sr", "codopant": "P", "share": 75}, "added_cations_1e14_per_cm2": {"P": 5.44, "Sr": 1.81}, "method": "Learned potentials made this structure. NEP89 quenched the two films, and PET-MAD relaxed them, and then, with every mass set to 25 u, melted the middle of the stack at 5000 K, held it at 3200 K for 4.5 ps, cooled it to 1400 K in 9 ps and then to 100 K, and relaxed it. r²SCAN at 500 eV (PAW, Γ point, dipole correction) then relaxed it for up to 12 steps, towards 0.12 eV/Å. Atoms tagged 0 stayed where the potentials put them, and those tagged 2 moved as one body. The undoped stacks' and crystalline oxides' values were calculated beforehand in the DFT code, with the same PAW files. A threshold shift is the vacuum step of a blank, which is the same stack with a layer of HfO₂, less this stack's. In trials with P alone, no chain of bonds joined the silica to the hafnia in 3 of 16 cells. The shift of such a cell is that of two separate faces with the oxide between them, and not of a bonded gate stack.", "check_against_measurements": "This method missed its check: for six elements, differences between mean shifts were 0.32 V off, where 0.25 was allowed and predicting no change gives 0.44. That supports a large change's direction, and not its size. The other quantities are unchecked. No measured shift was compared for P. Measured with Sr alone, in other stacks: the most negative of five caps of unknown dose (Kirsch et al., Applied Physics Letters, 2008), whose shifts were 0.25 to 0.6 V in size (Sivasubramani et al., VLSI Symposium 2007).", "limits": "There is no silicon channel, gate metal or fixed charge, and the layer was put at the interface by hand. The potentials have no explicit long-range electrostatics. PET-MAD's energies favour large dipoles more than r²SCAN's do, so it probably exaggerates differences between layers. The slab's free faces can set its gap. The melt's height is fixed by an assumed volume for each oxide, which the added thickness mostly repeats.", "note": "This is one small glass. Its step scatters from glass to glass by 0.6 to 1.2 V, depending on the layer, so only the mean of many is a prediction. A state's shares are as the DFT code divides it among the atoms, and another division would give other shares.", "zero_of_the_shifts": "The blank only adds HfO₂ to HfO₂, which should shift nothing, yet its vacuum step lies 0.26 ± 0.05 V from that of the stack with no layer, for an unknown cause. So the zero of these shifts is unsure by about that much, and those from the blank were mostly more negative than the measured ones.", "threshold_shift_of_all_cells_V": {"mean": -0.526, "standard_error": 0.096, "cells": 126, "mean_from_the_stack_with_no_layer": -0.262}, "r2SCAN": {"vacuum_step_hafnia_less_silica_eV": -3.101, "slab_gap_eV": 1.603, "highest_filled_state_shares": {"O": 0.92, "Si": 0.04, "Hf": 0.0, "P": 0.0, "Sr": 0.04}, "lowest_empty_state_shares": {"O": 0.4, "Si": 0.0, "Hf": 0.6, "P": 0.0, "Sr": 0.0}, "threshold_shift_V": 2.085, "largest_force_left_eV_per_angstrom": 0.279, "dopants": {"P": {"effective_coordination_number": 3.74, "oxygen_bond_angstrom": 1.537, "share_of_its_oxygens_on_Si": 0.0, "share_of_its_oxygens_on_Hf": 0.5}, "Sr": {"effective_coordination_number": 6.16, "oxygen_bond_angstrom": 2.631, "share_of_its_oxygens_on_Si": 0.46, "share_of_its_oxygens_on_Hf": 0.08}}, "Si_O_Si_bridges": 48, "oxygens_on_one_Si": 1, "O_O_bonds": 0}, "structure_from_the_learned_potentials": {"cell_angstrom": [10.5, 10.5, 30.0], "elements": "O Si O O O Si Si Si Si O O Si O O O O Si O O O O O O Si O Si O O O O O Si O O O O Si O O Si O O Si O Si Si O O O Si Si Si Si O Si Si O Si O O O Si Si O O O O O O O O O O Hf O O O Hf Hf Hf O O O Hf O O O O Hf Hf Hf Hf O Hf Hf O O O O O Hf Hf O O O Hf Hf Hf O O O O O O O Hf O O O O O O O Hf O O Hf Hf Hf O O Hf O O O O Hf O O O O O O Hf O O P O O Sr Sr O P O P O O O P O P O O O O O O P O", "tags": "1001110111111100000110001101011101111010101110000101000111010000011100012222111221212111111121221122212122212222111211122112121221112211221122121111111111111111111111111", "positions_angstrom": [[4.803, 10.108, 11.84], [4.524, 10.298, 5.763], [1.972, 4.996, 6.309], [3.293, 0.016, 9.769], [2.183, 4.496, 10.812], [4.305, 2.772, 11.795], [3.104, 3.962, 6.879], [10.08, 6.542, 12.039], [5.677, 8.924, 11.146], [0.974, 8.612, 10.104], [8.616, 6.253, 12.742], [0.739, 9.089, 11.65], [3.203, 1.614, 12.011], [7.379, 2.827, 10.174], [4.598, 0.019, 7.401], [3.506, 0.895, 5.1], [0.924, 6.164, 6.774], [7.426, 4.479, 6.156], [9.435, 8.549, 8.473], [0.509, 5.316, 12.421], [7.283, 9.165, 11.359], [1.912, 10.171, 6.705], [0.801, 6.593, 8.343], [9.848, 1.529, 6.107], [0.342, 7.85, 12.604], [7.419, 5.303, 12.2], [3.828, 8.836, 5.539], [7.981, 1.112, 12.018], [4.62, 3.964, 6.212], [4.012, 4.187, 12.504], [4.482, 5.716, 10.437], [10.488, 7.605, 9.3], [3.237, 8.404, 8.057], [5.757, 2.282, 12.279], [6.004, 5.643, 12.897], [3.061, 6.284, 12.689], [3.326, 0.13, 11.409], [7.57, 10.186, 7.356], [7.914, 3.76, 12.563], [2.565, 8.672, 6.583], [9.907, 9.995, 11.742], [9.697, 3.078, 6.514], [7.248, 2.488, 11.75], [5.16, 7.641, 11.958], [4.566, 6.046, 12.046], [2.15, 1.126, 5.983], [9.974, 0.565, 7.42], [9.91, 5.659, 6.39], [6.497, 2.114, 6.743], [3.54, 4.484, 9.922], [7.138, 0.727, 6.173], [8.432, 10.313, 11.209], [8.919, 4.444, 6.862], [8.658, 4.427, 8.48], [4.135, 9.626, 8.686], [7.334, 4.248, 9.403], [5.365, 8.97, 9.54], [2.205, 4.81, 12.492], [6.092, 4.233, 8.358], [2.098, 9.815, 12.081], [2.488, 2.455, 6.879], [8.942, 10.105, 8.238], [6.124, 3.7, 6.815], [1.508, 7.546, 6.1], [8.492, 1.073, 5.328], [7.27, 5.365, 10.576], [8.604, 0.236, 9.664], [9.745, 6.746, 10.454], [3.309, 4.565, 8.344], [6.03, 0.002, 5.227], [0.724, 1.404, 5.25], [4.335, 3.076, 10.196], [3.624, 2.737, 23.082], [5.374, 3.854, 23.364], [0.127, 5.264, 22.882], [5.367, 5.225, 24.832], [3.505, 4.127, 19.286], [7.142, 0.095, 20.82], [7.129, 5.259, 20.664], [7.127, 1.271, 24.473], [7.125, 0.014, 22.891], [1.943, 1.38, 21.105], [1.873, 10.474, 24.845], [5.203, 2.999, 19.073], [7.122, 7.988, 23.074], [7.025, 8.969, 19.608], [1.781, 4.126, 21.176], [8.612, 8.954, 17.658], [1.745, 8.208, 19.534], [3.694, 0.317, 20.751], [0.138, 5.582, 20.786], [1.95, 2.747, 19.568], [3.612, 5.265, 22.882], [8.951, 8.074, 19.564], [8.878, 3.852, 23.366], [8.871, 5.227, 24.833], [1.865, 9.402, 21.24], [5.342, 4.124, 21.15], [8.88, 10.475, 24.843], [5.375, 10.475, 24.846], [5.372, 9.105, 23.373], [3.612, 5.454, 20.747], [3.621, 0.013, 22.889], [3.576, 9.356, 19.333], [0.127, 2.738, 23.084], [3.618, 6.516, 24.467], [1.875, 3.855, 23.37], [9.004, 2.694, 19.671], [0.126, 0.015, 22.885], [0.12, 7.989, 23.077], [5.378, 2.418, 24.893], [1.867, 7.668, 24.897], [9.025, 4.101, 21.15], [1.948, 6.673, 20.95], [0.118, 9.414, 19.346], [3.626, 1.268, 24.473], [8.761, 6.578, 20.996], [8.943, 9.348, 21.23], [8.088, 0.752, 18.824], [1.877, 2.417, 24.9], [5.372, 7.665, 24.895], [6.553, 10.282, 17.125], [7.213, 3.522, 19.434], [7.119, 6.518, 24.462], [0.106, 6.927, 19.271], [7.117, 5.264, 22.878], [5.195, 8.18, 19.489], [8.872, 9.106, 23.369], [0.126, 1.266, 24.473], [1.616, 3.11, 17.494], [5.657, 4.96, 18.105], [0.182, 0.258, 20.834], [7.128, 2.738, 23.079], [8.868, 7.667, 24.894], [8.83, 0.627, 16.48], [5.639, 1.371, 20.416], [1.87, 9.106, 23.37], [3.62, 7.988, 23.083], [4.674, 0.178, 15.599], [5.301, 9.45, 21.28], [1.871, 5.226, 24.844], [8.876, 2.418, 24.9], [0.193, 1.674, 19.315], [0.12, 6.519, 24.467], [7.07, 6.017, 16.211], [7.77, 9.75, 14.582], [2.772, 6.785, 17.321], [9.185, 1.47, 14.243], [1.862, 3.776, 13.661], [5.767, 7.828, 14.996], [10.142, 3.692, 14.14], [6.864, 1.493, 15.279], [0.748, 4.348, 17.477], [5.499, 2.064, 17.25], [8.208, 0.623, 14.938], [1.722, 5.578, 17.389], [3.557, 1.64, 19.173], [3.41, 6.769, 18.818], [5.738, 0.933, 16.262], [1.927, 8.047, 17.434], [6.547, 6.099, 17.601], [5.39, 6.598, 20.669], [5.785, 7.483, 17.684], [8.814, 1.404, 21.13], [3.699, 6.654, 16.188], [10.135, 4.445, 16.514], [0.146, 4.298, 19.011], [8.067, 10.343, 17.577], [7.62, 6.28, 18.792]]}, "structure_after_r2SCAN": {"cell_angstrom": [10.5, 10.5, 30.0], "elements": "O Si O O O Si Si Si Si O O Si O O O O Si O O O O O O Si O Si O O O O O Si O O O O Si O O Si O O Si O Si Si O O O Si Si Si Si O Si Si O Si O O O Si Si O O O O O O O O O O Hf O O O Hf Hf Hf O O O Hf O O O O Hf Hf Hf Hf O Hf Hf O O O O O Hf Hf O O O Hf Hf Hf O O O O O O O Hf O O O O O O O Hf O O Hf Hf Hf O O Hf O O O O Hf O O O O O O Hf O O P O O Sr Sr O P O P O O O P O P O O O O O O P O", "tags": "1001110111111100000110001101011101111010101110000101000111010000011100012222111221212111111121221122212122212222111211122112121221112211221122121111111111111111111111111", "positions_angstrom": [[4.794, 10.086, 11.848], [4.524, 10.298, 5.763], [1.972, 4.996, 6.309], [3.317, 0.055, 9.761], [2.243, 4.485, 10.845], [4.412, 2.812, 11.806], [3.104, 3.962, 6.879], [10.127, 6.577, 12.031], [5.666, 8.906, 11.157], [1.059, 8.58, 10.066], [8.627, 6.33, 12.732], [0.803, 9.091, 11.59], [3.299, 1.664, 12.023], [7.414, 2.807, 10.18], [4.598, 0.019, 7.401], [3.506, 0.895, 5.1], [0.924, 6.164, 6.774], [7.426, 4.479, 6.156], [9.435, 8.549, 8.473], [0.49, 5.305, 12.414], [7.269, 9.197, 11.415], [1.912, 10.171, 6.705], [0.801, 6.593, 8.343], [9.848, 1.529, 6.107], [0.45, 7.852, 12.574], [7.506, 5.275, 12.158], [3.828, 8.836, 5.539], [8.123, 1.118, 12.078], [4.62, 3.964, 6.212], [4.181, 4.237, 12.508], [4.522, 5.729, 10.442], [10.509, 7.621, 9.286], [3.237, 8.404, 8.057], [5.857, 2.272, 12.287], [6.13, 5.631, 12.913], [3.087, 6.292, 12.664], [3.356, 0.181, 11.397], [7.57, 10.186, 7.356], [8.037, 3.757, 12.546], [2.565, 8.672, 6.583], [9.927, 9.916, 11.602], [9.697, 3.078, 6.514], [7.346, 2.47, 11.757], [5.253, 7.596, 11.987], [4.612, 5.989, 12.075], [2.15, 1.126, 5.983], [9.974, 0.565, 7.42], [9.91, 5.659, 6.39], [6.497, 2.114, 6.743], [3.587, 4.496, 9.918], [7.138, 0.727, 6.173], [8.443, 10.31, 11.188], [8.919, 4.444, 6.862], [8.658, 4.427, 8.48], [4.135, 9.626, 8.686], [7.341, 4.218, 9.386], [5.356, 8.956, 9.553], [2.192, 4.863, 12.497], [6.092, 4.233, 8.358], [2.098, 9.9, 12.051], [2.488, 2.455, 6.879], [8.942, 10.105, 8.238], [6.124, 3.7, 6.815], [1.508, 7.546, 6.1], [8.492, 1.073, 5.328], [7.313, 5.347, 10.558], [8.536, 0.246, 9.647], [9.761, 6.784, 10.461], [3.309, 4.565, 8.344], [6.03, 0.002, 5.227], [0.724, 1.404, 5.25], [4.41, 3.106, 10.205], [5.034, 2.048, 22.756], [6.784, 3.165, 23.037], [1.538, 4.575, 22.555], [6.778, 4.536, 24.506], [4.897, 3.438, 18.984], [8.539, -0.599, 20.481], [8.535, 4.578, 20.317], [8.537, 0.582, 24.146], [8.535, -0.675, 22.564], [3.327, 0.676, 20.809], [3.283, 9.786, 24.518], [6.59, 2.323, 18.806], [8.532, 7.299, 22.747], [8.422, 8.277, 19.244], [3.211, 3.44, 20.898], [10.022, 8.354, 17.286], [3.148, 7.502, 19.179], [5.086, -0.416, 20.427], [1.534, 4.906, 20.474], [3.346, 2.06, 19.283], [5.023, 4.576, 22.555], [10.352, 7.397, 19.186], [10.288, 3.164, 23.04], [10.281, 4.538, 24.507], [3.284, 8.704, 20.9], [6.742, 3.448, 20.839], [10.29, 9.786, 24.516], [6.785, 9.786, 24.52], [6.782, 8.416, 23.047], [4.999, 4.771, 20.425], [5.031, -0.676, 22.563], [4.998, 8.627, 18.987], [1.537, 2.049, 22.758], [5.028, 5.827, 24.14], [3.285, 3.166, 23.043], [10.414, 2.017, 19.324], [1.536, -0.674, 22.559], [1.531, 7.3, 22.75], [6.788, 1.729, 24.566], [3.277, 6.979, 24.57], [10.43, 3.416, 20.829], [3.355, 5.995, 20.632], [1.517, 8.72, 19.014], [5.036, 0.579, 24.146], [10.147, 5.902, 20.651], [10.336, 8.649, 20.889], [9.486, 0.102, 18.466], [3.287, 1.728, 24.574], [6.782, 6.976, 24.568], [7.903, 9.642, 16.825], [8.609, 2.826, 19.14], [8.53, 5.829, 24.136], [1.499, 6.231, 18.957], [8.527, 4.575, 22.551], [6.625, 7.462, 19.056], [10.283, 8.417, 23.043], [1.537, 0.577, 24.147], [3.037, 2.43, 17.198], [7.063, 4.233, 17.778], [1.574, -0.435, 20.499], [8.539, 2.05, 22.753], [10.278, 6.978, 24.567], [10.121, 0.053, 16.07], [7.046, 0.677, 20.127], [3.28, 8.417, 23.044], [5.03, 7.299, 22.756], [5.982, -0.539, 15.346], [6.712, 8.734, 20.942], [3.281, 4.537, 24.517], [10.286, 1.729, 24.573], [1.598, 0.98, 19.01], [1.53, 5.83, 24.14], [8.584, 5.134, 15.885], [8.912, 9.326, 14.193], [4.032, 6.077, 16.919], [10.243, 1.138, 13.866], [1.96, 3.877, 13.715], [6.791, 7.516, 14.52], [10.255, 3.644, 14.219], [8.054, 0.992, 15.075], [2.082, 3.598, 17.178], [6.706, 1.345, 17.027], [9.389, 0.178, 14.56], [2.916, 4.905, 16.912], [4.951, 0.946, 18.924], [4.699, 6.02, 18.412], [7.008, 0.266, 16.011], [3.224, 7.36, 17.088], [7.971, 5.34, 17.224], [6.768, 5.913, 20.274], [7.197, 6.719, 17.249], [10.211, 0.717, 20.784], [4.975, 5.986, 15.8], [11.274, 3.512, 16.493], [1.644, 3.603, 18.792], [9.446, 9.728, 17.187], [9.015, 5.586, 18.448]]}, "run_times": ["melt and quench of 2 cells with the learned potential PET-MAD, 64 runs (169 atoms): 3,320 to 8,867 s each on 4 vCPUs (AMD EPYC).", "r²SCAN relaxation, 127 runs (169 atoms): 142 to 1,340 s each on 16 vCPUs (AMD EPYC, Intel Xeon).", "HSE06 single point, 4 runs (169 atoms): 420 to 1,516 s each on 16 vCPUs (AMD EPYC, Intel Xeon)."]}